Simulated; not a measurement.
{"material": "amorphous Si₀.₈Ta₀.₂O₁.₈N₀.₂ on 4H-SiC", "family": "amorphous insulators on GaN and silicon carbide", "design": {"channel": "4H-SiC", "host": "Si", "guest": "Ta", "share": 0.2, "nitrogen": 0.1}, "what": "one cell of amorphous Si₀.₈Ta₀.₂O₁.₈N₀.₂", "formula": "Ta8N8O72Si32", "method": "Quenched from the melt with the learned potential PET-MAD, which also gave the vibrations, and relaxed with its cell in r²SCAN (our DFT code). The gap with vibrations is from one snapshot, so its difference from the gap at rest is noisy. A gap is at Γ. It passes over one filled level for every 20 anions, and up to as many empty ones that are spread over fewer than ten atoms. The optical permittivity is from r²SCAN in VASP.", "check_against_measurements": {"summary": "Barriers for holes were compared with 18 photoemission values from three groups, mostly of simple oxides on GaN. A change of insulator within one group's values was 0.63 eV off, against 1.03 eV for predicting no change, but among the metal oxides alone it was hardly better than predicting no change. Barriers for electrons failed the same check (1.6 eV off, no better than no change), and oxynitrides, the interface's own dipole and the other properties are unchecked.", "properties": {"barrier for holes": {"bar": "missed, with an error in a change of 0.63 eV, where 0.5 was allowed and predicting no change gives 1.03", "least_change_taken_as_resolved": "0.65 eV"}}, "failed": {"barrier for electrons": "an error in a change of 1.63 eV, against a bar of 0.50 and 1.60 for predicting no change"}}, "known_limit": "Against 12 measured cases on GaN and SiC, ten of this method's conduction edges were within about 0.8 eV, as often high as low. MgO's was about 3 eV too low, and that of an oxide of Al and Ti 1.5 eV too high. So a change in the barrier for electrons between insulators was no better than predicting none.", "caveats": ["By our own rule, a cell is partly crystallised if its cations' strongest Bragg peak is over half a perfect crystal's. Glassy ones have 0.15 to 0.4 of it, and some lie between.", "The hybrid's gaps of these glasses can miss those of real films by about 2 eV either way. Silica's is 9.9 eV against a measured 8.9 (Afanas'ev and Stesmans, 2000), and MgO's barriers on GaN are 2.3 eV for holes and 0.1 for electrons, against a measured 1.2 and 2.8 (Supardan and colleagues, 2019)."], "quench_ps": 13.8, "partly_crystallised": false, "density_g_cm3": 3.268, "optical_permittivity_zz": 2.505, "gap_ev": {"r2scan": 4.035, "hse06": 5.128, "dielectric_dependent_pbe0": 7.394, "dielectric_dependent_pbe0_with_vibrations": 7.229}, "cations": {"Si": {"anions_around": 4.0, "median_bond_angstrom": 1.633}, "Ta": {"anions_around": 5.375, "median_bond_angstrom": 1.931}}, "largest_force_left_ev_angstrom": 0.053, "structure_from_learned_potential": {"lattice_angstrom": [[12.226, 0.0, 0.0], [0.0, 12.226, 0.0], [0.0, 0.0, 12.226]], "sites_fractional": [["O", 0.2327, 0.9694, 0.3246], ["O", 0.3752, 0.187, 0.7881], ["O", 0.1576, 0.2811, 0.7367], ["N", 0.7878, 0.5324, 0.0228], ["O", 0.2661, 0.4812, 0.7239], ["Si", 0.8212, 0.807, 0.3964], ["Si", 0.0734, 0.2841, 0.6283], ["O", 0.9049, 0.2979, 0.2222], ["O", 0.635, 0.5004, 0.1916], ["O", 0.9518, 0.8724, 0.7613], ["O", 0.3023, 0.1289, 0.4679], ["O", 0.7419, 0.0953, 0.036], ["Si", 0.5033, 0.6001, 0.5657], ["O", 0.015, 0.3141, 0.0298], ["Si", 0.0065, 0.0671, 0.1218], ["O", 0.8325, 0.0704, 0.673], ["Si", 0.962, 0.5353, 0.6221], ["O", 0.3788, 0.3808, 0.8835], ["O", 0.2739, 0.7284, 0.631], ["Si", 0.0681, 0.6253, 0.1834], ["Si", 0.2203, 0.4422, 0.1743], ["O", 0.9111, 0.0323, 0.2071], ["Si", 0.5142, 0.6579, 0.8088], ["Si", 0.0233, 0.2943, 0.1611], ["Si", 0.7784, 0.4205, 0.9446], ["O", 0.6882, 0.0732, 0.8145], ["O", 0.9916, 0.5829, 0.2825], ["N", 0.6756, 0.2767, 0.1816], ["Si", 0.2903, 0.643, 0.3027], ["O", 0.018, 0.1638, 0.6087], ["O", 0.0821, 0.9633, 0.1057], ["O", 0.8501, 0.7286, 0.105], ["O", 0.2466, 0.8397, 0.0848], ["Ta", 0.6376, 0.9094, 0.8035], ["O", 0.7831, 0.2691, 0.7114], ["Si", 0.1154, 0.8401, 0.0687], ["O", 0.3498, 0.7503, 0.2508], ["O", 0.6334, 0.6057, 0.5465], ["N", 0.5038, 0.3693, 0.3055], ["O", 0.6402, 0.7045, 0.1073], ["Si", 0.4212, 0.4396, 0.3938], ["Si", 0.7592, 0.6286, 0.5268], ["Si", 0.8739, 0.9412, 0.6802], ["Si", 0.4545, 0.055, 0.1774], ["O", 0.4573, 0.9494, 0.2594], ["Ta", 0.3005, 0.3324, 0.754], ["O", 0.3933, 0.6826, 0.8649], ["O", 0.4412, 0.1714, 0.2368], ["O", 0.9594, 0.11, 0.0031], ["O", 0.0757, 0.8176, 0.9479], ["Si", 0.6723, 0.9867, 0.0624], ["O", 0.4718, 0.485, 0.5055], ["Si", 0.3221, 0.7597, 0.5103], ["Si", 0.8901, 0.628, 0.0235], ["Ta", 0.5156, 0.1357, 0.7909], ["O", 0.6002, 0.6061, 0.8936], ["O", 0.9591, 0.2522, 0.8283], ["O", 0.6057, 0.1744, 0.6677], ["O", 0.5544, 0.1966, 0.9236], ["N", 0.8106, 0.2862, 0.9784], ["Si", 0.4234, 0.2998, 0.2132], ["Si", 0.0201, 0.0546, 0.5298], ["O", 0.9775, 0.086, 0.4086], ["Ta", 0.6222, 0.5631, 0.0456], ["O", 0.3233, 0.8945, 0.4975], ["O", 0.3749, 0.5455, 0.3295], ["O", 0.7209, 0.9038, 0.15], ["O", 0.3022, 0.3509, 0.2264], ["O", 0.7522, 0.8872, 0.7025], ["O", 0.6564, 0.9091, 0.9544], ["Ta", 0.3134, 0.8976, 0.2124], ["O", 0.0085, 0.5563, 0.4977], ["N", 0.4645, 0.5971, 0.6964], ["O", 0.8216, 0.9388, 0.3829], ["Si", 0.7863, 0.2673, 0.2728], ["Si", 0.8886, 0.3389, 0.7525], ["O", 0.1024, 0.3887, 0.2022], ["O", 0.2656, 0.4429, 0.0485], ["Si", 0.7405, 0.7722, 0.1643], ["O", 0.7888, 0.1504, 0.3344], ["O", 0.075, 0.7571, 0.1668], ["N", 0.1991, 0.5768, 0.2162], ["O", 0.1564, 0.293, 0.5243], ["O", 0.0183, 0.625, 0.6994], ["Si", 0.875, 0.0487, 0.333], ["Si", 0.6327, 0.3898, 0.2604], ["O", 0.5745, 0.775, 0.7804], ["Ta", 0.0186, 0.7366, 0.8201], ["Si", 0.7336, 0.1474, 0.7118], ["Si", 0.9434, 0.6165, 0.3981], ["Si", 0.2544, 0.0016, 0.4537], ["O", 0.561, 0.051, 0.0993], ["O", 0.4438, 0.7054, 0.5042], ["O", 0.749, 0.7599, 0.295], ["O", 0.1428, 0.0071, 0.5226], ["Si", 0.9382, 0.2332, 0.9579], ["O", 0.006, 0.5793, 0.0752], ["O", 0.1722, 0.6713, 0.8292], ["Si", 0.3917, 0.4184, 0.0098], ["O", 0.468, 0.5216, 0.0386], ["N", 0.9772, 0.3894, 0.6536], ["O", 0.6458, 0.3956, 0.9681], ["O", 0.3511, 0.2898, 0.6156], ["O", 0.3297, 0.3485, 0.4229], ["Si", 0.2841, 0.2579, 0.5041], ["O", 0.8308, 0.5685, 0.6219], ["O", 0.4997, 0.9828, 0.7794], ["O", 0.815, 0.5816, 0.4144], ["O", 0.9487, 0.9501, 0.5708], ["Ta", 0.2952, 0.6337, 0.7522], ["O", 0.0709, 0.1706, 0.1764], ["O", 0.3438, 0.0224, 0.1138], ["Ta", 0.6687, 0.2356, 0.0291], ["O", 0.8367, 0.4372, 0.8253], ["O", 0.943, 0.7515, 0.3973], ["O", 0.2458, 0.6968, 0.4188], ["O", 0.7686, 0.7631, 0.5114], ["O", 0.7346, 0.3671, 0.3472], ["O", 0.4504, 0.3185, 0.0829], ["N", 0.912, 0.6728, 0.897]]}, "structure_after_r2scan": {"lattice_angstrom": [[12.505, 0.426, -0.085], [0.426, 11.67, -0.104], [-0.085, -0.104, 12.588]], "sites_fractional": [["O", 0.2414, 0.9799, 0.3191], ["O", 0.3895, 0.1907, 0.7779], ["O", 0.1618, 0.2825, 0.7358], ["N", 0.7816, 0.5408, 0.0289], ["O", 0.2722, 0.4925, 0.7208], ["Si", 0.8018, 0.8127, 0.3992], ["Si", 0.0766, 0.2841, 0.6317], ["O", 0.8998, 0.3267, 0.2175], ["O", 0.6029, 0.5061, 0.1796], ["O", 0.9564, 0.881, 0.7773], ["O", 0.299, 0.1304, 0.4711], ["O", 0.7247, 0.0908, 0.031], ["Si", 0.508, 0.584, 0.5667], ["O", 0.01, 0.3101, 0.0335], ["Si", 0.0039, 0.0609, 0.1381], ["O", 0.8372, 0.0713, 0.6605], ["Si", 0.9574, 0.5404, 0.6341], ["O", 0.3615, 0.3813, 0.8897], ["O", 0.2772, 0.7406, 0.6278], ["Si", 0.0608, 0.6195, 0.201], ["Si", 0.2224, 0.435, 0.1792], ["O", 0.9158, 0.0179, 0.2195], ["Si", 0.5205, 0.6666, 0.7955], ["Si", 0.0169, 0.3024, 0.1623], ["Si", 0.7805, 0.4271, 0.9468], ["O", 0.7043, 0.0707, 0.8075], ["O", 0.9947, 0.5824, 0.303], ["N", 0.6801, 0.2837, 0.1719], ["Si", 0.2843, 0.6401, 0.3108], ["O", 0.0293, 0.1586, 0.6118], ["O", 0.0974, 0.9618, 0.1248], ["O", 0.8431, 0.7359, 0.1147], ["O", 0.2449, 0.8125, 0.089], ["Ta", 0.6622, 0.8975, 0.7926], ["O", 0.7887, 0.2755, 0.7226], ["Si", 0.1158, 0.8296, 0.0807], ["O", 0.3386, 0.7497, 0.2637], ["O", 0.6354, 0.5889, 0.5478], ["N", 0.5013, 0.3534, 0.3007], ["O", 0.6344, 0.714, 0.1093], ["Si", 0.422, 0.4275, 0.3935], ["Si", 0.7523, 0.6284, 0.5283], ["Si", 0.8873, 0.9384, 0.6805], ["Si", 0.4498, 0.0336, 0.1395], ["O", 0.4569, 0.9233, 0.2191], ["Ta", 0.2985, 0.3362, 0.7536], ["O", 0.403, 0.7181, 0.842], ["O", 0.4611, 0.1524, 0.2049], ["O", 0.9555, 0.0993, 0.0201], ["O", 0.0727, 0.8181, 0.9632], ["Si", 0.6647, 0.9745, 0.0424], ["O", 0.4794, 0.4669, 0.5016], ["Si", 0.3255, 0.7575, 0.5092], ["Si", 0.8868, 0.6287, 0.0368], ["Ta", 0.5313, 0.1422, 0.785], ["O", 0.5956, 0.6234, 0.8943], ["O", 0.9624, 0.2407, 0.8387], ["O", 0.6164, 0.1847, 0.6675], ["O", 0.562, 0.2098, 0.9145], ["N", 0.8108, 0.2842, 0.9784], ["Si", 0.4287, 0.2881, 0.2026], ["Si", 0.0257, 0.0453, 0.5324], ["O", 0.9684, 0.0788, 0.4206], ["Ta", 0.6117, 0.5726, 0.0393], ["O", 0.3334, 0.8943, 0.4894], ["O", 0.3763, 0.5394, 0.3303], ["O", 0.7059, 0.9138, 0.1488], ["O", 0.3043, 0.33, 0.2215], ["O", 0.7732, 0.8771, 0.6923], ["O", 0.6866, 0.8885, 0.9392], ["Ta", 0.3071, 0.8967, 0.2025], ["O", 0.0056, 0.5584, 0.5148], ["N", 0.4717, 0.5874, 0.6954], ["O", 0.8057, 0.9507, 0.3875], ["Si", 0.7875, 0.2874, 0.2633], ["Si", 0.8947, 0.3373, 0.7634], ["O", 0.1063, 0.3859, 0.197], ["O", 0.2686, 0.4521, 0.0606], ["Si", 0.7312, 0.7777, 0.1689], ["O", 0.8, 0.17, 0.3284], ["O", 0.0669, 0.7552, 0.1756], ["N", 0.1939, 0.5718, 0.2315], ["O", 0.1519, 0.3022, 0.5291], ["O", 0.013, 0.6249, 0.7158], ["Si", 0.8729, 0.0507, 0.3385], ["Si", 0.6181, 0.3944, 0.2506], ["O", 0.5949, 0.7674, 0.7522], ["Ta", 0.0193, 0.7364, 0.8374], ["Si", 0.7412, 0.1521, 0.7105], ["Si", 0.9399, 0.6152, 0.4136], ["Si", 0.2568, 0.0028, 0.4465], ["O", 0.5378, 0.0141, 0.0469], ["O", 0.4442, 0.6933, 0.5058], ["O", 0.7396, 0.7642, 0.2955], ["O", 0.1463, 0.9979, 0.5084], ["Si", 0.9382, 0.2246, 0.9647], ["O", 0.9949, 0.5695, 0.0992], ["O", 0.1794, 0.6855, 0.8243], ["Si", 0.3873, 0.427, 0.009], ["O", 0.4602, 0.5346, 0.0182], ["N", 0.9745, 0.3888, 0.6654], ["O", 0.6489, 0.4095, 0.9604], ["O", 0.344, 0.2961, 0.6145], ["O", 0.3248, 0.3486, 0.4214], ["Si", 0.279, 0.2656, 0.5065], ["O", 0.8293, 0.5848, 0.6278], ["O", 0.5255, 0.9822, 0.778], ["O", 0.8181, 0.5742, 0.4249], ["O", 0.9695, 0.9364, 0.5819], ["Ta", 0.3021, 0.6507, 0.7484], ["O", 0.0558, 0.1714, 0.1918], ["O", 0.3275, 0.0227, 0.1014], ["Ta", 0.6704, 0.2455, 0.0224], ["O", 0.8433, 0.4433, 0.8364], ["O", 0.9244, 0.756, 0.4119], ["O", 0.2447, 0.694, 0.4269], ["O", 0.7414, 0.7675, 0.5033], ["O", 0.7216, 0.3888, 0.3331], ["O", 0.4561, 0.3264, 0.0809], ["N", 0.9221, 0.6709, 0.9165]]}, "run_times": ["r²SCAN and HSE06 on the channel's crystal in our DFT code (8 atoms): 8 s on 16 vCPUs (Intel Xeon).", "melt, quench and vibrations of the glass with PET-MAD, 6 runs (120 atoms): 2,368 to 2,620 s each on 4 vCPUs (AMD EPYC).", "r²SCAN relaxation of the glass in our DFT code, 6 runs (120 atoms): 159 to 442 s each on 16 vCPUs (AMD EPYC, Intel Xeon).", "levels of the glass in our DFT code, once with HSE06 and twice with dielectric-dependent PBE0, 6 runs (120 atoms): 275 to 693 s each on 16 vCPUs (AMD EPYC, Intel Xeon).", "melt and quench of the insulator on the channel with PET-MAD, 10 runs (284 atoms): 1,143 to 1,599 s each on 16 vCPUs (AMD EPYC).", "r²SCAN relaxation of the stack in our DFT code, 10 runs (380 atoms): 215 to 979 s each on 16 vCPUs (Intel Xeon)."]}